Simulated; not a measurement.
{"formula": "YBO3", "space_group": "Cmcm", "property": "electronic permittivity and Born charges", "method": {"name": "HSE06 perturbation theory, with the ions held, on the structure from r²SCAN", "program": "dft", "known_error": "In our tests of HSE06 on 19 crystals without moments, the electronic permittivity was typically 2% from the measured one, and at worst 35% too low."}, "notes": ["The indices and the reflectance, at normal incidence, hold well below the gap and above the vibrations, and the polarisability is by Clausius and Mossotti's relation. A single permittivity is a mean over directions, and the single index and the reflectance follow from the mean electronic permittivity. The principal indices are listed lowest first, and the birefringence is their spread.", "Tensors have x along a and y in the plane of a and b, and a Born tensor is that of the atom at its site's listed position, with a row for each direction of the field. An element's sites are numbered in the structure's order.", "The structure's stability wasn't tested in HSE06.", "The remaining notes are on the crystal's structure and ground state.", "The gap in r²SCAN is typically 20 to 30% too narrow, by our tests."], "structure": {"cell": {"a": 11.34, "b": 6.538, "c": 8.821}, "sites": [["Y", "4a", 0, 0, 0], ["Y", "8e", 0.3296, 0, 0], ["B", "4c", 0, 0.4241, 0.25], ["B", "8g", 0.1204, 0.7862, 0.25], ["O", "4c", 0, 0.8818, 0.25], ["O", "8f", 0, 0.3156, 0.1066], ["O", "8g", 0.1085, 0.5568, 0.25], ["O", "16h", 0.1751, 0.1587, 0.6084]], "relaxed_in": "r²SCAN", "starting_structure": "a calculated one from the Materials Project"}, "values": {"electronic_permittivity": 3.2, "refractive_index": 1.79, "principal_refractive_indices": [1.782, 1.786, 1.802], "birefringence": 0.02, "reflectance_below_the_gap": 0.08, "electronic_polarisability_Å3_per_formula_unit": 5.51, "electronic_permittivity_tensor": [[3.17, 0, 0], [0, 3.19, 0], [0, 0, 3.25]], "born_charges_e": [{"site": "Y1", "mean": 3.8, "tensor": [[3.47, 0, 0], [0, 4.2, -0.28], [0, -0.2, 3.73]]}, {"site": "Y2", "mean": 3.76, "tensor": [[3.94, 0, 0], [0, 3.62, 0.11], [0, 0.08, 3.7]]}, {"site": "B1", "mean": 2.46, "tensor": [[2.19, 0, 0], [0, 2.26, 0], [0, 0, 2.94]]}, {"site": "B2", "mean": 2.44, "tensor": [[2.23, 0.04, 0], [0.03, 2.2, 0], [0, 0, 2.89]]}, {"site": "O1", "mean": -2.03, "tensor": [[-2.54, 0, 0], [0, -1.35, 0], [0, 0, -2.19]]}, {"site": "O2", "mean": -2.12, "tensor": [[-1.76, 0, 0], [0, -2.32, -0.56], [0, -0.61, -2.28]]}, {"site": "O3", "mean": -1.99, "tensor": [[-1.62, -0.51, 0], [-0.51, -2.22, 0], [0, 0, -2.15]]}, {"site": "O4", "mean": -2.1, "tensor": [[-2.18, 0.21, 0.49], [0.25, -1.92, -0.29], [0.52, -0.3, -2.2]]}]}, "ground_state": {"method": "r²SCAN", "program": "dft", "energy_above_hull_meV_per_atom": 0, "magnetic_order": "none"}, "run_times": {"this_property": ["HSE06 single point (30 atoms, 12 k-points): 10 s on 16 vCPUs (AMD EPYC).", "HSE06 DFPT permittivity and Born charges with their ground state (30 atoms, 12 k-points): 4.3 min on 16 vCPUs (AMD EPYC).", "Together these used 72 vCPU-minutes."]}}